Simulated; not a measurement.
{"formula": "InMoO4", "space_group": "C2/c", "property": "lattice thermal conductivity", "of": {"temperature_K": 300}, "method": {"name": "the phonons' Boltzmann equation with three-phonon, four-phonon and isotope scattering but none by spins, and wave-like tunnelling between branches, on forces from r²SCAN+U", "program": "The DFT code, phono3py 4.13 and FourPhonon 1.3, with our own scripts for the force constants", "known_error": "In our test of r²SCAN near 300 K on 44 crystals that are bonded in three dimensions, it lay typically 13% above single crystals' measured values and 50% above polycrystals', and one in ten was off by a factor of 2. None of those was a metal or a magnet, or held hydrogen."}, "notes": ["The crystal is taken as perfectly ordered, and any mixing of its elements on one kind of site, as in a solid solution, would usually lower the conductivity, and greatly if their masses differ widely.", "The conductivity is a mean over directions, for the perfect lattice as it is at 0 K, whether or not that survives to this temperature.", "The force constants were fitted to the forces in 58 randomly displaced supercells, with Born charges found by perturbation theory with PBEsol+U, on the crystal as relaxed in that, with a U of 4.38 eV on Mo.", "The forces are those of the antiferromagnetic state that was calculated, at 0 K. Heat that the spins carry is left out, and so is their scattering of phonons. That scattering would lower the lattice's part, above all where the spins are disordered. In our test at 300 K, MnF₂, MnO and MnTe, and NiO and Fe₂O₃ with a U, came out at 0.7 to 1.4 times their measured conductivities, but Cr₂O₃ at 3.4 times.", "The strongest bonds set the cubic forces' share, which says little of a loosely held atom.", "The carriers' medians are weighted by the heat that each mode carries, and that of the free path needn't be the product of the other two. These medians follow whichever modes still carry the heat, so more scattering can raise them.", "The carriers' speed along a direction is only its part that way, and the figures that name no direction are of the mean.", "Branches are counted from the lowest at each wavevector.", "The phonons' mesh has 770 wavevectors, and a listed mode's share of the heat is that of all its equivalent wavevectors together. The modes nearest Γ also stand for the longer waves that the mesh misses, so their shares, and those of the lowest frequencies, depend on the mesh.", "Tunnelling between branches is in the conductivity, and is left out of the shares of the heat and of the medians.", "An element's sites are numbered in the order in which the structure lists them.", "The heat capacity and the diffusivity too are the vibrations' alone.", "Wavevectors q are in the reciprocal axes of the conventional cell. After ≡ comes the shortest equivalent one.", "The remaining notes are on the crystal's structure and ground state.", "The gap in r²SCAN+U may be too narrow, but a U on Mo or W can also open a gap in a crystal that is really a metal.", "r²SCAN+U can choose the wrong magnetic order, or give one to a crystal that really has none.", "A U can give moments to a compound with one d electron that really has none, as it does the metal SrVO₃, and VO₂, whose ions really pair."], "caution": "The crystal's structure or ground state is in some doubt; see the notes after the results.", "values": {"conductivity_W_per_m_K": 5.0, "conductivity_by_axis_W_per_m_K": {"a": 6.5, "b": 2.9, "c": 6.6}, "principal_conductivities_W_per_m_K": [2.9, 5.3, 6.8], "isotopically_pure_conductivity_W_per_m_K": 5.0, "conductivity_in_100_nm_grains_W_per_m_K": 3.8, "conductivity_by_axis_within_one_100_nm_grain_W_per_m_K": {"a": 4.7, "b": 2.4, "c": 4.8}, "frequency_below_which_heat_is_carried_in_100_nm_grains_cm-1": {"50%": 88, "90%": 348}, "percent_of_heat_by_the_lowest_three_branches_in_100_nm_grains": 57, "lattice_thermal_diffusivity_mm2_per_s": 1.8, "isochoric_heat_capacity_MJ_per_m3_K": 2.74, "heat_carriers": {"median_free_path_nm": 18, "median_speed_km_per_s": 2.9, "median_lifetime_ps": 5.8, "percent_of_heat_capacity_that_carries_half_the_heat": 1.0}, "heat_carriers_along_the_best_direction": {"median_speed_km_per_s": 2.3, "median_lifetime_ps": 6.1, "percent_of_heat_capacity_that_carries_half_the_heat": 0.63}, "heat_carriers_along_the_worst_direction": {"median_speed_km_per_s": 1.8, "median_lifetime_ps": 5.2, "percent_of_heat_capacity_that_carries_half_the_heat": 0.67}, "frequency_below_which_heat_is_carried_cm-1": {"50%": 66, "90%": 292}, "percent_of_heat_by_frequency_cm-1": {"0 to 50": 25, "50 to 100": 41, "100 to 150": 11, "150 to 200": 8, "200 to 250": 3, "250 to 300": 3, "300 to 350": 2, "350 to 400": 2, "400 to 450": 1, "over 450": 5}, "percent_of_heat_by_branch": {"1": 18, "2": 25, "3": 25, "4": 2, "5": 2, "6": 5, "7 to 36": 24}, "modes_that_carry_the_most_heat": [{"branch": 3, "at": "q = (1/7, 0, −1/11)", "equivalent_wavevectors": 2, "frequency_cm-1": 52, "speed_km_per_s": 7.0, "lifetime_ps": 34, "percent_of_heat": 5.2}, {"branch": 3, "at": "q = (0, 0, 1/11)", "equivalent_wavevectors": 2, "frequency_cm-1": 53, "speed_km_per_s": 6.2, "lifetime_ps": 20, "percent_of_heat": 2.8}, {"branch": 2, "at": "q = (1/7, 0, −1/11)", "equivalent_wavevectors": 2, "frequency_cm-1": 24, "speed_km_per_s": 3.8, "lifetime_ps": 54, "percent_of_heat": 2.5}, {"branch": 2, "at": "q = (0, 0, 1/11)", "equivalent_wavevectors": 2, "frequency_cm-1": 30, "speed_km_per_s": 3.5, "lifetime_ps": 56, "percent_of_heat": 2.5}, {"branch": 3, "at": "q = (1/7, 0, 0)", "equivalent_wavevectors": 2, "frequency_cm-1": 63, "speed_km_per_s": 6.4, "lifetime_ps": 16, "percent_of_heat": 2.3}, {"branch": 3, "at": "q = (1/7, 1/5, −1/11)", "equivalent_wavevectors": 4, "frequency_cm-1": 58, "speed_km_per_s": 6.2, "lifetime_ps": 11, "percent_of_heat": 2.2}, {"branch": 3, "at": "q = (1/7, 1/5, 0)", "equivalent_wavevectors": 4, "frequency_cm-1": 66, "speed_km_per_s": 5.8, "lifetime_ps": 9.9, "percent_of_heat": 1.8}, {"branch": 3, "at": "q = (0, 1/5, 1/11)", "equivalent_wavevectors": 4, "frequency_cm-1": 61, "speed_km_per_s": 5.8, "lifetime_ps": 8.2, "percent_of_heat": 1.6}], "heat_capacity_weighted_anharmonic_linewidth_percent_of_frequency": 2.6, "cubic_forces_at_classical_thermal_displacements_percent_of_harmonic": 14, "four_phonon_percent_of_heat_carrying_phonons_scattering": 11, "tunnelling_percent_of_conductivity": 9}, "structure": {"cell": {"a": 6.893, "b": 10.992, "c": 4.949, "beta": 132.54}, "sites": [["In", "4e", 0, 0.1381, 0.25], ["Mo", "4e", 0, 0.6011, 0.25], ["O", "8f", 0.1663, 0.2959, 0.6614], ["O", "8f", 0.2427, 0.4642, 0.2308]], "relaxed_in": "r²SCAN+U (U = 2.7 eV on Mo)", "starting_structure": "a calculated one from the Alexandria database"}, "ground_state": {"method": "r²SCAN+U", "program": "dft", "energy_above_hull_meV_per_atom": 42, "magnetic_order": "antiferromagnetic"}, "notes_on_the_results": {"notes": ["The direction of the lowest principal value lies along b.", "The conductivity would be 11% higher without four-phonon scattering, and 1% lower in the relaxation-time approximation.", "Our own correction for the longest sound waves, which phono3py's mesh samples poorly, gives 13% of the conductivity.", "The grains' walls are taken to scatter every phonon. The conductivity in grains includes 0.45 W/(m K) of tunnelling, which was calculated again with the walls' scattering added to the modes' widths. The values by axis within one grain include tunnelling.", "Tunnelling isn't calculated again for the mean values without four-phonon scattering and with one isotope of each element, but is held at 0.45 W/(m K).", "By the fitted force constants, the lowest optical mode at Γ is 111 cm⁻¹, moving the atoms mostly along b, with 72% of its kinetic energy on In and 18% on Mo; and the lowest mode of the waves that double the cell, at the zone-boundary point q = (1, 0, 0) ≡ (0, 1, 0), is 45 cm⁻¹, moving the atoms mostly along a, with 59% of its kinetic energy on In, 23% on Mo and 18% on O (15% on O1). A mode can be low because its atoms are heavy, so these shares needn't show which atom is held most loosely.", "A separate calculation of its harmonic spectrum, by frozen waves, found no imaginary mode at its own wavevectors.", "The remaining notes are on the crystal's structure and ground state.", "Another structure of this formula, one from Alexandria in space group Cmmm, lies 33 meV per atom below the crystal.", "A U works against bonds between atoms of Mo or W, and favours moments in their place. In this crystal, atoms of Mo or W have moments, and their polyhedra share edges or faces. Not all such neighbours really bond. But if these do, their moments, their couplings and the gap may be false, and a form with shorter bonds may be more stable. An oxide may also seem much more stable than it is: of 36 with such moments, the U lowered the energy above the hull in 28, and by over 100 meV per atom in 11."]}, "run_times": {"this_property": ["Drawing of randomly displaced supercells: 2 s on 4 vCPUs (AMD EPYC).", "r²SCAN+U single point, 62 runs (spin-polarised): from 28 s (72 atoms, 12 k-points) to 3.4 min (120 atoms, 2×2×2 k-mesh) on 16 vCPUs, summing to 79 min.", "PBEsol+U single point, 4 runs (24 atoms, spin-polarised): from 21 s (18 k-points, light settings) to 41 s (48 k-points) on 4 vCPUs (Intel Xeon), summing to 1.8 min.", "PBEsol+U single point (24 atoms, 144 k-points, spin-polarised): 19 s on 16 vCPUs (Intel Xeon).", "PBEsol+U search for the lowest filling of the orbitals, 2 runs (24 atoms, 12 k-points, spin-polarised, light settings): 20 s to 2.9 min each on 4 vCPUs (Intel Xeon).", "PBEsol+U relaxation (24 atoms, 48 k-points, spin-polarised, 7 steps): 14 s on 16 vCPUs (AMD EPYC).", "PBEsol+U single point with band energies, 3 runs (24 atoms, 144 k-points, spin-polarised): from 10 s (bands at 10 k-points) to 19 s (bands at 109 k-points) on 16 vCPUs (AMD EPYC), summing to 46 s.", "PBEsol+U DFPT permittivity and Born charges with their ground state (24 atoms, 60 k-points, further k-points of its own for the field's response, spin-polarised): 67 s on 16 vCPUs (Intel Xeon).", "phono3py and FourPhonon, phonon Boltzmann transport with three-phonon scattering and randomly sampled four-phonon processes, after a fit of force constants to given forces (12 atoms, 770 three-phonon q-points): 7.8 min on 16 vCPUs (Intel Xeon).", "Together these used 24 vCPU-hours."]}}